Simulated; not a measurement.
{"formula": "CdSe", "space_group": "P6_3mc", "property": "the electronic and static permittivities, Born charges and optical vibrations at Γ", "method": {"name": "the dielectric response, starting from the crystal as relaxed in HSE06+D3", "program": "our DFT code", "run_in": "HSE06+D3", "as_run": ["Our DFT code calculated the response to a field and the vibrations at Γ by perturbation theory in HSE06+D3, for the relaxed crystal. The force constants come from a coarser k-mesh than usual, and are corrected by the change that r²SCAN shows between the two."], "by_quantity": ["birefringence: HSE06+D3, of the electrons alone, at long wavelengths; in size", "refractive index: HSE06+D3, of the electrons alone, at long wavelengths"], "in_general": "Perturbation theory gives the electronic permittivity and, except in most magnets, the Born charges. Where it can't take the ground state's functional, another stands in. Harmonic vibrations give the ions' part. Against measurements, r²SCAN's electronic permittivity was typically 5% off (HSE06's 2%), at worst 31% high or 66% low, and the top frequency 3%. Across 120 crystals, r²SCAN's static permittivity was typically 4% off below 20, and 21% above. Our DFT code gives the electrons' response and force constants. A repeat uses VASP. Our own scripts take slopes where runs give only forces or Berry phases, impose symmetry and sum rules, find the modes, and apply Gonze and Lee's formulas."}, "notes": ["Our DFT code calculated the response to a field and the vibrations at Γ by perturbation theory in HSE06+D3, for the relaxed crystal. The force constants come from a coarser k-mesh than usual, and are corrected by the change that r²SCAN shows between the two."], "values": {"electronic_permittivity": 5.94, "static_permittivity": 8.8, "refractive_index": 2.438, "birefringence": 0.021, "lowest_optical_vibration_at_Γ_in_cm⁻¹": 32, "highest_vibration_at_Γ_without_the_longitudinal_shift_in_cm⁻¹": 197, "highest_vibration_at_Γ_with_the_longitudinal_shift_in_cm⁻¹": 215}, "structure": {"cell": {"a": 4.282, "c": 6.994}, "sites": [["Cd", "2b", "1/3", "2/3", 0], ["Se", "2b", "1/3", "2/3", 0.3753]], "relaxed_in": "HSE06+D3", "starting_structure": "a measured one from the Crystallography Open Database"}, "notes_on_the_results": {"notes": ["Electronic permittivity ε∞, with the ions held: 5.91 in the plane of a and b and 6.01 along c, with a mean of 5.94. Well below the gap and above the vibrations, the mean gives a refractive index of 2.438, and the birefringence is 0.021, with the higher index for a field along c.", "Born charges in e, as means over directions: Cd +2.17, Se −2.17. For a shift and a field along c they are +2.23 and −2.23.", "Static permittivity, with the ions free and the cell held: 8.68 in the plane of a and b and 9.16 along c, with a mean of 8.84. Of the 2.90 that the ions add to the mean, 1.85 comes from the vibration at 177 cm⁻¹ (kinetic energy 59% Se and 41% Cd) and 1.05 from that at 174 cm⁻¹ (59% Se and 41% Cd). The polar vibrations' mean frequency, weighted by what each adds and taken over inverse squares, is 176 cm⁻¹.", "Optical vibrations at Γ, without the longitudinal shift, in cm⁻¹: 32 (×2), 127, 174*, 177* (×2), 181 (×2), 197. Those marked * are infrared-active. The lowest one's kinetic energy is 65% Cd and 35% Se, and the highest one's 85% Se and 15% Cd. With the field that a long polar wave brings, the highest frequency in any direction is 215 cm⁻¹, and that vibration's kinetic energy is 59% Se and 41% Cd."]}, "run_times": {"this_calculation": ["Our DFT code, HSE06+D3 DFPT Γ-point phonons with their ground state (4 atoms, 196 k-points): 5.0 min on 32 vCPUs (Intel Xeon).", "Our DFT code, r²SCAN DFPT Γ-point phonons with their ground state (4 atoms, 196 k-points): 66 s on 4 vCPUs (Intel Xeon).", "Our DFT code, r²SCAN DFPT Γ-point phonons with their ground state (4 atoms, 320 k-points): 27 s on 16 vCPUs (Intel Xeon).", "Our DFT code, HSE06 single point (4 atoms, 100 k-points): 17 s on 16 vCPUs (Intel Xeon).", "Our DFT code, HSE06 DFPT permittivity and Born charges with their ground state (4 atoms, 100 k-points, 600-point k-mesh for the field's response in a reduced basis, 18-point k-mesh for the exact exchange in that response): 4.4 min on 16 vCPUs (Intel Xeon).", "Together these used 4.1 vCPU-hours."]}}